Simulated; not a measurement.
{"formula": "C30H34O8", "space_group": "P-1", "property": "orbital make-up of the electronic states", "method": {"name": "r²SCAN+rVV10, with Löwdin's projections of the states", "program": "our DFT code", "known_error": "In our tests on 61 crystals, our DFT code and VASP agreed within 0.05 eV on a centre and 1 point on a share nine times in ten, but another choice of orbitals often changes a share by 10 to 60% of itself, and typically moves a centre by 0.1 eV, or by 0.3 for an early metal's d and 0.7 for a metal's p."}, "notes": ["Our DFT code projects the states on free atoms' orbitals, made orthogonal by Löwdin's method, and our own script averages over energy, so counts and shares are approximate.", "A shell's centre is the mean energy of the middle 80% of its filled states, over all its element's atoms, and its marks are the means around their 10% and 90% points. Its count includes its share of the bonds, so a formally empty shell has one too.", "What a shell has below the lowest energy that is counted, as in the 2s bands of N, O and F, is left out, so its count can be short.", "Energies are from the valence-band top, and states are counted down to −12 eV. A shell may have gaps between its marks, so its centre is a mean and needn't be a level. Weight in a distant band can pull a mark far out, and the centre too.", "The shares of the highest filled and the lowest empty state are means over any states that are degenerate with them. Those within 0.3 eV can differ, since a flatter band nearby can outweigh that state.", "The rest of the states lies in shells that aren't named, such as most elements' outer s, or in no orbital, as between the atoms."], "caution": "The crystal's structure or ground state is in some doubt; see the notes after the results.", "values": {"filled_shells": {"C 2p": {"electrons_per_atom": 2.7, "centre_eV": -6.1, "lower_mark_eV": -9.8, "upper_mark_eV": -2.1}, "H 1s": {"electrons_per_atom": 0.6, "centre_eV": -6.41, "lower_mark_eV": -9.8, "upper_mark_eV": -3.8}, "O 2p": {"electrons_per_atom": 4.1, "centre_eV": -5.64, "lower_mark_eV": -9.2, "upper_mark_eV": -2.2}}, "shares_within_0.3_eV_of_the_valence_band_top_percent": {"C 2p": 80, "O 2p": 16, "H 1s": 2, "the rest": 1}, "shares_within_0.3_eV_of_the_conduction_band_bottom_percent": {"C 2p": 89, "O 2p": 6, "H 1s": 1, "the rest": 4}, "shares_of_the_highest_filled_state_percent": {"C 2p": 80, "O 2p": 18, "H 1s": 1, "the rest": 1}, "shares_of_the_lowest_empty_state_percent": {"C 2p": 88, "O 2p": 7, "H 1s": 2, "the rest": 4}}, "structure": {"cell": {"a": 7.756, "b": 8.935, "c": 9.52, "alpha": 100.38, "beta": 107.19, "gamma": 94.4}, "sites": [["C", "2i", 0.0132, 0.0096, 0.1507], ["C", "2i", 0.0625, 0.8742, 0.9214], ["C", "2i", 0.0732, 0.8887, 0.0732], ["C", "2i", 0.0953, 0.9045, 0.3681], ["C", "2i", 0.1196, 0.7461, 0.8379], ["C", "2i", 0.18, 0.6226, 0.8928], ["C", "2i", 0.2241, 0.553, 0.4492], ["C", "2i", 0.2417, 0.4896, 0.822], ["C", "2i", 0.2542, 0.4626, 0.6739], ["C", "2i", 0.3013, 0.3765, 0.9062], ["C", "2i", 0.3161, 0.3323, 0.6134], ["C", "2i", 0.3573, 0.2963, 0.1384], ["C", "2i", 0.3659, 0.2458, 0.8476], ["C", "2i", 0.372, 0.225, 0.701], ["C", "2i", 0.4621, 0.9772, 0.7064], ["H", "2i", 0.0066, 0.7961, 0.3101], ["H", "2i", 0.0946, 0.9328, 0.4838], ["H", "2i", 0.1094, 0.7522, 0.7237], ["H", "2i", 0.13, 0.8012, 0.1303], ["H", "2i", 0.1378, 0.4502, 0.3737], ["H", "2i", 0.1846, 0.6191, 1.0071], ["H", "2i", 0.1801, 0.6533, 0.4072], ["H", "2i", 0.2351, 0.8948, 0.3681], ["H", "2i", 0.2771, 0.1831, 0.0891], ["H", "2i", 0.3388, 0.34, 0.2465], ["H", "2i", 0.318, 0.3086, 0.4986], ["H", "2i", 0.3665, 0.5481, 0.4551], ["H", "2i", 0.3387, 0.9336, 0.7279], ["H", "2i", 0.4103, 0.1628, 0.915], ["H", "2i", 0.4254, -0.0111, 0.1879], ["H", "2i", 0.5015, 0.2897, 0.1535], ["H", "2i", 0.4985, 0.8892, 0.6293], ["O", "2i", 0.0274, 0.0257, 0.2993], ["O", "2i", 0.2043, 0.5727, 0.5951], ["O", "2i", 0.2925, 0.4035, 0.0481], ["O", "2i", 0.4315, 0.1023, 0.6324]], "relaxed_in": "r²SCAN+rVV10", "starting_structure": "a measured one from the Crystallography Open Database"}, "ground_state": {"method": "r²SCAN+rVV10", "program": "our DFT code", "energy_above_hull_meV_per_atom": 232, "magnetic_order": "none"}, "notes_on_the_results": {"notes": ["The remaining notes are on the crystal's structure and ground state.", "Its volume ends 9% smaller than in the measured structure from which it began. The calculation leaves out thermal and zero-point expansion.", "In our tests on crystals of molecules, so narrow a gap in r²SCAN+rVV10 was typically 25 to 40% narrower than HSE06's, which may itself be too narrow."]}, "run_times": {"this_property": ["Our DFT code, r²SCAN+rVV10 single point with density of states (72 atoms, 36 k-points, 392-point k-mesh for the density of states): 2.8 min on 16 vCPUs (AMD EPYC)."]}}